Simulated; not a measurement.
{"formula": "Ba5Tm8Zn4O21", "space_group": "I4/m", "property": "orbital make-up of the electronic states", "method": {"name": "r²SCAN, with Löwdin's projections of the states", "program": "our DFT code", "known_error": "In our tests on 61 crystals, our DFT code and VASP agreed within 0.05 eV on a centre and 1 point on a share nine times in ten, but another choice of orbitals often changes a share by 10 to 60% of itself, and typically moves a centre by 0.1 eV, or by 0.3 for an early metal's d and 0.7 for a metal's p."}, "notes": ["Our DFT code projects the states on free atoms' orbitals, made orthogonal by Löwdin's method, and our own script averages over energy, so counts and shares are approximate.", "A shell's centre is the mean energy of the middle 80% of its filled states, over all its element's atoms, and its marks are the means around their 10% and 90% points. Its count includes its share of the bonds, so a formally empty shell has one too.", "What a shell has below the lowest energy that is counted, as in the 2s bands of N, O and F, is left out, so its count can be short.", "In our tests against measurement (in arXiv:1505.05245 and arXiv:2007.11150), r²SCAN put the d states of Zn and Cd 1.6 to 3.2 eV too high.", "Energies are from the valence-band top, and states are counted down to −12 eV, or −17 for Ba 5p and Zn 3d. A shell may have gaps between its marks, so its centre is a mean and needn't be a level. Weight in a distant band can pull a mark far out, and the centre too.", "The shares of the highest filled and the lowest empty state are means over any states that are degenerate with them. Those within 0.3 eV can differ, since a flatter band nearby can outweigh that state.", "The rest of the states lies in shells that aren't named, such as most elements' outer s, or in no orbital, as between the atoms. Most metals' empty p shells aren't projected on, so their neighbours' counts and shares take in part of that weight.", "The empty d shell of Ba is projected on for the shares, and not for the counts.", "The d shells of Ba and Tm are wide enough to take in part of the neighbours' states, so their weight in the filled states can be too high.", "These states are calculated without spin–orbit coupling, which would split Ba 5p.", "The remaining notes are on the crystal's structure and ground state.", "Tm is calculated as trivalent, with its 4f electrons held in the core, so their moment and levels are left out. Its PAW file is pslibrary's, regenerated with an added f projector that was set by agreement with VASP.", "Tm's empty 4f level may really lie below the conduction band, and narrow the gap.", "The gap in r²SCAN is usually too narrow, unless a real 4f level lies inside it."], "values": {"filled_shells": {"Ba 5p": {"electrons_per_atom": 5.9, "centre_eV": -11.07, "lower_mark_eV": -11.4, "upper_mark_eV": -10.0}, "Tm 5d": {"electrons_per_atom": 1.3, "centre_eV": -2.84, "lower_mark_eV": -5.2, "upper_mark_eV": -1.3}, "Zn 3d": {"electrons_per_atom": 9.9, "centre_eV": -4.94, "lower_mark_eV": -5.3, "upper_mark_eV": -2.5}, "O 2p": {"electrons_per_atom": 5.1, "centre_eV": -1.99, "lower_mark_eV": -4.2, "upper_mark_eV": -0.6}}, "shares_within_0.3_eV_of_the_valence_band_top_percent": {"O 2p": 83, "Zn 3d": 12, "Tm 5d": 2, "the rest": 2}, "shares_within_0.3_eV_of_the_conduction_band_bottom_percent": {"Ba 5d": 40, "Tm 5d": 39, "O 2p": 12, "Zn 3d": 1, "the rest": 8}, "shares_of_the_highest_filled_state_percent": {"O 2p": 89, "Zn 3d": 8, "the rest": 2}, "shares_of_the_lowest_empty_state_percent": {"Tm 5d": 40, "Ba 5d": 38, "O 2p": 11, "Zn 3d": 1, "the rest": 10}}, "structure": {"cell": {"a": 13.587, "c": 5.64}, "sites": [["Ba", "2a", 0, 0, 0], ["Ba", "8h", 0.1402, 0.4637, 0], ["Tm", "8h", 0.1683, 0.7524, 0], ["Tm", "8h", 0.3579, 0.5881, 0], ["Zn", "8h", 0.0404, 0.2492, 0], ["O", "2b", 0, 0, 0.5], ["O", "8h", 0.0395, 0.6301, 0], ["O", "16i", 0.0486, 0.8228, 0.2508], ["O", "16i", 0.1484, 0.2569, 0.2489]], "relaxed_in": "r²SCAN", "starting_structure": "a measured one from the Crystallography Open Database"}, "ground_state": {"method": "r²SCAN", "program": "our DFT code", "energy_above_hull_meV_per_atom": 0, "magnetic_order_without_4f_moments": "none"}, "notes_on_the_results": {"notes": ["The highest energy at which Ba 5p holds most of the states is −10.61 eV, and the next band begins 5.10 eV above that."]}, "run_times": {"this_property": ["Our DFT code, r²SCAN single point with density of states, 2 runs (38 atoms, 5×5×5 k-mesh, 11×11×11 k-mesh for the density of states): 2.3 to 2.8 min each on 16 vCPUs (AMD EPYC).", "Of these, the runs added for the analysis of the shells (methods run: r²SCAN) used 37 vCPU-minutes.", "Of these, the runs added for the analysis of the band edges (methods run: r²SCAN) used 45 vCPU-minutes.", "A calculation may also rest on runs that weren't added for it."]}}